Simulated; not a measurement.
{"formula": "Mn2SnSe4", "space_group": "Pnma", "property": "Raman spectrum", "method": {"name": "harmonic modes at Γ, from force constants by displacements in r²SCAN+rVV10", "program": "The DFT code, with our own scripts for the modes and their symmetries", "known_error": "In our tests on 11 magnets with a gap, ten of them with a U, half of 62 measured Raman lines were met within 1.2%, and nine in ten within 3.8%."}, "notes": ["Only a few kinds of bond are examined in naming a mode's motion, so it may also stretch others.", "Scattering by magnons is left out.", "The values leave out spin–orbit coupling.", "The remaining notes are on the crystal's structure and ground state.", "Without a U, the gap in r²SCAN+rVV10 of a compound with moments on an open d shell can be several times too narrow.", "r²SCAN+rVV10 can choose the wrong magnetic order, or give one to a crystal that really has none."], "caution": "Some of these results are doubtful; see the notes after them.", "structure": {"cell": {"a": 13.452, "b": 7.789, "c": 6.496}, "sites": [["Mn", "4a", 0, 0, 0], ["Mn", "4c", 0.2309, 0.25, 0.5009], ["Sn", "4c", 0.4116, 0.25, 0.0801], ["Se", "4c", 0.081, 0.25, 0.244], ["Se", "4c", 0.4078, 0.25, 0.694], ["Se", "8d", 0.1701, 0.0019, 0.7626]], "relaxed_in": "r²SCAN+rVV10", "starting_structure": "a calculated one from the Materials Project"}, "values": {"lines_allowed_by_symmetry": 36, "strongest_line_cm-1": null, "strongest_line_percent_of_area": null, "strongest_line_efficiency_1e-9_per_cm_per_sr": null, "total_efficiency_1e-9_per_cm_per_sr": null, "lines": [{"frequency_cm-1": 46, "symmetry": "B3g", "kinetic_energy_and_motion": "Se 44%, Mn 33%, Sn 23%"}, {"frequency_cm-1": 52, "symmetry": "Ag", "kinetic_energy_and_motion": "Se 56%, Mn 22%, Sn 21%"}, {"frequency_cm-1": 56, "symmetry": "B1g", "kinetic_energy_and_motion": "Sn 50%, Se 44%"}, {"frequency_cm-1": 60, "symmetry": "B2g", "kinetic_energy_and_motion": "Sn 56%, Se 38%"}, {"frequency_cm-1": 63, "symmetry": "Ag", "kinetic_energy_and_motion": "Sn 48%, Se 43%"}, {"frequency_cm-1": 73, "symmetry": "B3g", "kinetic_energy_and_motion": "Se 61%, Sn 29%"}, {"frequency_cm-1": 76, "symmetry": "B2g", "kinetic_energy_and_motion": "Se 55%, Sn 33%"}, {"frequency_cm-1": 87, "symmetry": "Ag", "kinetic_energy_and_motion": "Mn 45%, Se 38%, Sn 17%"}, {"frequency_cm-1": 88, "symmetry": "B1g", "kinetic_energy_and_motion": "Se 97%"}, {"frequency_cm-1": 89, "symmetry": "B3g", "kinetic_energy_and_motion": "Se 58%, Mn 37%; stretches Mn–Se"}, {"frequency_cm-1": 98, "symmetry": "Ag", "kinetic_energy_and_motion": "Se 73%, Mn 16%"}, {"frequency_cm-1": 99, "symmetry": "B2g", "kinetic_energy_and_motion": "Se 74%, Mn 20%"}, {"frequency_cm-1": 101, "symmetry": "B1g", "kinetic_energy_and_motion": "Se 70%, Mn 28%"}, {"frequency_cm-1": 105, "symmetry": "B3g", "kinetic_energy_and_motion": "Se 99%"}, {"frequency_cm-1": 107, "symmetry": "Ag", "kinetic_energy_and_motion": "Se 80%, Mn 17%"}, {"frequency_cm-1": 108, "symmetry": "B2g", "kinetic_energy_and_motion": "Se 91%"}, {"frequency_cm-1": 109, "symmetry": "B1g", "kinetic_energy_and_motion": "Se 75%, Mn 23%"}, {"frequency_cm-1": 114, "symmetry": "B2g", "kinetic_energy_and_motion": "Se 76%, Mn 18%"}, {"frequency_cm-1": 130, "symmetry": "B1g", "kinetic_energy_and_motion": "Se 70%, Mn 29%; stretches Mn–Se"}, {"frequency_cm-1": 138, "symmetry": "B3g", "kinetic_energy_and_motion": "Se 84%, Mn 16%; stretches Mn–Se"}, {"frequency_cm-1": 142, "symmetry": "Ag", "kinetic_energy_and_motion": "Se 80%, Mn 18%; stretches Mn–Se"}, {"frequency_cm-1": 145, "symmetry": "B1g", "kinetic_energy_and_motion": "Se 87%"}, {"frequency_cm-1": 146, "symmetry": "B3g", "kinetic_energy_and_motion": "Se 95%"}, {"frequency_cm-1": 150, "symmetry": "B2g", "kinetic_energy_and_motion": "Se 62%, Mn 33%; stretches Mn–Se"}, {"frequency_cm-1": 154, "symmetry": "Ag", "kinetic_energy_and_motion": "Se 70%, Mn 18%; stretches Mn–Se"}, {"frequency_cm-1": 164, "symmetry": "B2g", "kinetic_energy_and_motion": "Se 52%, Mn 39%; stretches Mn–Se"}, {"frequency_cm-1": 181, "symmetry": "Ag", "kinetic_energy_and_motion": "Mn 54%, Se 39%; stretches Mn–Se"}, {"frequency_cm-1": 190, "symmetry": "B2g", "kinetic_energy_and_motion": "Se 57%, Mn 41%; stretches Mn–Se"}, {"frequency_cm-1": 198, "symmetry": "Ag", "kinetic_energy_and_motion": "Se 99%; stretches Sn–Se"}, {"frequency_cm-1": 205, "symmetry": "B2g", "kinetic_energy_and_motion": "Se 76%, Mn 23%; stretches Mn–Se"}, {"frequency_cm-1": 227, "symmetry": "Ag", "kinetic_energy_and_motion": "Se 62%, Sn 38%; stretches Sn–Se"}, {"frequency_cm-1": 228, "symmetry": "B2g", "kinetic_energy_and_motion": "Se 61%, Sn 39%; stretches Sn–Se"}, {"frequency_cm-1": 228, "symmetry": "B3g", "kinetic_energy_and_motion": "Se 59%, Sn 41%; stretches Sn–Se"}, {"frequency_cm-1": 233, "symmetry": "B1g", "kinetic_energy_and_motion": "Se 57%, Sn 42%; stretches Sn–Se"}, {"frequency_cm-1": 260, "symmetry": "Ag", "kinetic_energy_and_motion": "Se 60%, Sn 40%; stretches Sn–Se"}, {"frequency_cm-1": 261, "symmetry": "B2g", "kinetic_energy_and_motion": "Se 58%, Sn 41%; stretches Sn–Se"}], "optical_modes_by_where_symmetry_allows_them": {"Raman": "11Ag + 7B1g + 11B2g + 7B3g", "infrared": "13B1u + 9B2u + 13B3u", "neither Raman nor infrared": "10Au"}}, "ground_state": {"method": "r²SCAN+rVV10", "program": "dft", "energy_above_hull_meV_per_atom": 35, "magnetic_order": "antiferromagnetic"}, "notes_on_the_results": {"notes": ["Those differ slightly, which adds to the error of any difference between the runs, and can by itself fail a check.", "The lines' areas aren't calculated. The DFT code gives a magnet's only in a GGA, and in PBEsol without a U this one has no gap, or almost none.", "A separate calculation of its harmonic spectrum, by frozen waves, found no imaginary mode at its own wavevectors."]}, "run_times": {"this_property": ["r²SCAN+rVV10 finite-difference Γ-point phonons with their ground state (28 atoms, 72 k-points, spin-polarised): 45 min on 16 vCPUs (AMD EPYC).", "r²SCAN+rVV10 finite-difference Γ-point phonons with their ground state (28 atoms, 252 k-points, spin-polarised): 6.5 h on 32 vCPUs (Intel Xeon).", "PBEsol single point (28 atoms, 18 k-points, spin-polarised): 24 s on 4 vCPUs (Intel Xeon).", "Together these used 219 vCPU-hours."]}}